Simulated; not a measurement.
{"formula": "Sr2YZrAs4", "space_group": "P2/m", "property": "orbital make-up of the electronic states", "method": {"name": "r²SCAN+rVV10, with Löwdin's projections of the states", "program": "our DFT code", "known_error": "In our tests on 61 crystals, our DFT code and VASP agreed within 0.05 eV on a centre and 1 point on a share nine times in ten, but another choice of orbitals often changes a share by 10 to 60% of itself, and typically moves a centre by 0.1 eV, or by 0.3 for an early metal's d and 0.7 for a metal's p."}, "notes": ["Our DFT code projects the states on free atoms' orbitals, made orthogonal by Löwdin's method, and our own script averages over energy, so counts and shares are approximate.", "A shell's centre is the mean energy of the middle 80% of its filled states, over all its element's atoms, and its marks are the means around their 10% and 90% points. Its count includes its share of the bonds, so a formally empty shell has one too.", "Energies are from the Fermi level, and states are counted down to −17 eV. A shell may have gaps between its marks, so its centre is a mean and needn't be a level. Weight in a distant band can pull a mark far out, and the centre too.", "Densities of states are of both spins, and are converged to about 5%, except beside narrow peaks and in dips. Those at the Fermi level are averaged over about 0.1 eV, so beside a steep edge they take in its tail.", "The rest of the states lies in shells that aren't named, such as most elements' outer s, or in no orbital, as between the atoms. Most metals' empty p shells aren't projected on, so their neighbours' counts and shares take in part of that weight.", "The empty d shell of Sr is projected on for the shares, and not for the counts.", "The d shells of Sr and Y are wide enough to take in part of the neighbours' states, so their weight in the filled states and at the Fermi level can be too high."], "values": {"filled_shells": {"Y 4d": {"electrons_per_atom": 2.0, "centre_eV": null, "lower_mark_eV": null, "upper_mark_eV": -0.6}, "Zr 4d": {"electrons_per_atom": 2.7, "centre_eV": null, "lower_mark_eV": null, "upper_mark_eV": -0.9}, "As 4s": {"electrons_per_atom": 1.7, "centre_eV": -9.68, "lower_mark_eV": -10.2, "upper_mark_eV": -8.8}, "As 4p": {"electrons_per_atom": 4.2, "centre_eV": -1.56, "lower_mark_eV": -2.9, "upper_mark_eV": -0.4}}, "states_at_the_fermi_level_per_eV_per_atom": 0.35, "mean_states_per_eV_per_atom_in_ranges_from_the_fermi_level": {"−1.5 to 0 eV": 0.91, "−0.3 to 0 eV": 0.56, "0 to 0.3 eV": 0.27, "0 to 1.5 eV": 0.15}, "shares_at_the_fermi_level_percent": {"As 4p": 73, "Sr 4d": 13, "Zr 4d": 6, "Y 4d": 5, "As 4s": 1, "the rest": 2}, "states_at_the_fermi_level_per_eV_per_atom_of_its_element": {"Sr 4d": 0.18, "Y 4d": 0.15, "Zr 4d": 0.16, "As 4s": 0.004, "As 4p": 0.52}}, "structure": {"cell": {"a": 7.154, "b": 4.114, "c": 7.472, "beta": 108.4}, "sites": [["Sr", "1a", 0, 0, 0], ["Sr", "1e", 0.5, 0.5, 0], ["Y", "1f", 0, 0.5, 0.5], ["Zr", "1g", 0.5, 0, 0.5], ["As", "2m", 0.2519, 0, 0.7196], ["As", "2n", 0.2722, 0.5, 0.285]], "relaxed_in": "r²SCAN+rVV10", "starting_structure": "a calculated one from the Alexandria database"}, "ground_state": {"method": "r²SCAN+rVV10", "program": "our DFT code", "energy_above_hull_meV_per_atom": 62, "magnetic_order": "none"}, "notes_on_the_results": {"notes": ["Part of Y 4d lies far down, among the s bands, which pull its lower mark down to −9.1 eV, and can pull its centre too, which comes out at −2.28 eV, so neither is given as a value.", "Part of Zr 4d lies far down, among the s bands, which pull its lower mark down to −6.8 eV, and can pull its centre too, which comes out at −2.07 eV, so neither is given as a value.", "Within 1.5 eV of the Fermi level the density of states, per eV and atom and averaged over about 0.1 eV, is highest (1.25) at −1.20 eV. It stays above half of that from −1.98 to −0.18 eV, which reaches beyond those 1.5 eV. Within 1.5 eV of the Fermi level it is lowest (0.037) at +0.75 eV."]}, "run_times": {"this_property": ["Our DFT code, r²SCAN+rVV10 single point with density of states, 2 runs (8 atoms, 270 k-points, 1,600-point k-mesh for the density of states): 32 to 45 s each on 16 vCPUs (AMD EPYC).", "Of these, the runs added for the analysis of the shells (methods run: r²SCAN+rVV10) used 12 vCPU-minutes.", "Of these, the runs added for the analysis of the Fermi level (methods run: r²SCAN+rVV10) used 8.5 vCPU-minutes.", "A calculation may also rest on runs that weren't added for it."]}}